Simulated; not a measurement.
{"formula": "C10H6N2S2", "space_group": "C2/c", "property": "band gap under pressure", "method": {"name": "r²SCAN+rVV10, from cells of slightly less and more volume with the shape and atoms relaxed, at 0 K", "program": "dft", "known_error": "In our tests of r²SCAN on nine mostly stiff crystals without moments, the gap's dE/d ln V was on average 1.0 eV from the measured one and its dE/dP 7 meV per GPa, though a soft crystal's error per GPa can be many times that."}, "notes": ["Its molecules, chains or layers are only weakly bound to one another, so the modulus, and any slope per GPa, is rough."], "caution": "The crystal's structure or ground state is in some doubt; see the notes after the results.", "structure": {"cell": {"a": 12.199, "b": 7.239, "c": 10.219, "beta": 106.91}, "sites": [["C", "8f", 0.0432, 0.0195, 0.2126], ["C", "8f", 0.0672, 0.1768, 0.1449], ["C", "8f", 0.1066, 0.1387, 0.7053], ["C", "8f", 0.1475, 0.1661, 0.0723], ["C", "8f", 0.1841, 0.1371, 0.6291], ["H", "8f", 0.0965, 0.2633, 0.7593], ["H", "8f", 0.1668, 0.2891, 0.0219], ["H", "8f", 0.2321, 0.261, 0.6211], ["N", "8f", 0.2044, 0.012, 0.0625], ["S", "8f", 0.0066, 0.3852, 0.353]], "relaxed_in": "r²SCAN+rVV10", "starting_structure": "a measured one from the Crystallography Open Database"}, "values": {"gap_slope_with_pressure_meV_per_GPa": -158, "gap_slope_with_log_volume_eV": 2.11, "least_direct_gap_slope_with_log_volume_eV": 1.8, "hydrostatic_bulk_modulus_GPa": 13.4}, "ground_state": {"method": "r²SCAN+rVV10", "program": "dft", "energy_above_hull_meV_per_atom": 256, "band_gap_eV": 1.67, "magnetic_order": "none"}, "notes_on_the_results": {"notes": ["With 2% less and more volume (steps of 0.02 in ln V), and the shape and atoms relaxed, the pressure changes by +0.29 and −0.25 GPa, which is a bulk modulus of 13.4 GPa. Each 1% of volume changes a by 0.23%, b by 0.33% and c by 0.34%, and the angles too.", "The r²SCAN+rVV10 gap changes by −43 meV when squeezed and by +41 meV when stretched, so dE/d ln V is 2.11 eV and dE/dP is −157.6 meV per GPa.", "The least direct gap changes by −37 meV when squeezed and by +35 meV when stretched, so its dE/d ln V is 1.80 eV and its dE/dP is −134.2 meV per GPa.", "The remaining notes are on the crystal's structure and ground state.", "In our tests on crystals of molecules, so narrow a gap in r²SCAN+rVV10 was typically 25 to 40% narrower than HSE06's, which may itself be too narrow."]}, "run_times": {"this_property": ["r²SCAN+rVV10 relaxation in a fixed cell, 9 runs (40 atoms, 96 k-points): from 15 s (1 step) to 41 s (8 steps) on 16 vCPUs (Intel Xeon), summing to 4.3 min.", "r²SCAN+rVV10 single point with band energies, 3 runs (40 atoms, 24 k-points, bands at 35 k-points): 8 to 15 s each on 16 vCPUs (Intel Xeon), summing to 32 s.", "Together these used 77 vCPU-minutes."]}}